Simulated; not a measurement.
{"material": "amorphous Ge₄₉Te₅₁", "family": "selector and phase-change alloys", "design": {"base": "Ge", "second": "Te", "second_percent": 51, "third": null, "third_percent": 0, "fourth": null, "fourth_percent": 0}, "nominal_atomic_percent": {"Ge": 49.0, "Te": 51.0}, "method": "One cell of this glass, which learned potentials quenched from the melt and DFT then relaxed. One cell's values scatter about the glass's. The melts were cooled under a load, which was chosen to bring six trial glasses near their measured densities. So fast a quench leaves more disorder than a real glass has, and the composition may really crystallise or unmix. VASP then calculated the cells in r²SCAN+rVV10 at one k-point, without spin. A cell counts as relaxed if no force is over 0.15 eV/Å. A learned potential proposes how the ions follow a strain or a field, and directions in which it slides are pinned. That can leave one cell's modulus a fifth too high. The moduli are Voigt's averages, an upper bound. Neighbours are counted within 0.4 Å of the sum of their covalent radii but not across four-membered rings, and their means are over the atoms. The mean bond length averages each kind of bond's median. The formation energy is from the elements' crystals and molecules, whose runs had their own cutoff and k-meshes, with no correction. The electrons' responses are plain r²SCAN's. The spectrum is of independent electrons on a finer mesh, with the empty bands raised by HSE06's shift. Tauc's line is fitted where α is 100,000 to 400,000 per cm. The index is at 1550 nm, from that spectrum alone. The index leaves out the defects' absorption, below the Tauc gap or under 0.25 eV in r²SCAN. A nearly gapless cell's index can be a fifth from the others'.", "check_against_measurements": {"summary": "Against measurements on chalcogenide films and glasses, this method's mean error, and its root-mean-square error in a change, were: density 3% low and 4% (32 cases, and 1 with no value); Young's modulus 14% low and 20% (32 cases); index 7% high and 11% (18 cases); dielectric constant κ 4% high and 24% (8 cases, and 2 with no value); Tauc gap 22% low and 29% (27 cases). Over amorphous materials of all sorts, they were 1% high and 2% for 50 bond lengths, and 1% high and 13% for 53 coordination numbers. Between like materials the Tauc gap did no better than predicting no change. There were too few cases to judge dielectric constant κ. No formation energy or thermal conductivity was compared.", "properties": {"density": {"bar": "met", "least_change_taken_as_resolved": "10%"}, "Young's modulus": {"bar": "missed, with an error in a change of 20%, against a bar of 13% and 44% for predicting no change", "least_change_taken_as_resolved": "22%"}, "refractive index": {"bar": "missed, with an error in a change of 11%, against a bar of 3.5% and 22% for predicting no change", "least_change_taken_as_resolved": "13%"}, "mean bond length": {"bar": "missed, with an error in a change of 2.7% among films, against a bar of 2% and 22% for predicting no change", "least_change_taken_as_resolved": "4%"}, "mean coordination number": {"bar": "missed, with an error in a change of 13% (15% among films), against a bar of 10% and 69% for predicting no change", "least_change_taken_as_resolved": "17%"}}, "failed": {"Tauc gap, between like materials": "an error in a change of 29%, against a bar of 9% and 24% for predicting no change"}}, "atoms_in_the_cell": {"Ge": 49, "Te": 51}, "density_g_per_cm3": 5.478, "youngs_modulus_gpa": 30.384, "mean_coordination": 3.06, "mean_bond_length_angstrom": 2.667, "formation_energy_ev_per_atom": 0.054, "static_dielectric_constant": 28.025, "refractive_index": 4.98, "tauc_gap_ev": 0.357, "bulk_modulus_gpa": 24.512, "shear_modulus_gpa": 11.746, "electronic_dielectric_constant": 17.763, "hse06_gap_between_levels_at_gamma_ev": 0.684, "failures": [], "structure_from_the_learned_potential": {"cubic_cell_side_angstrom": 14.531, "positions_angstrom": {"Ge": [[8.971, 8.469, 14.177], [2.947, 10.991, 8.543], [0.774, 5.36, 7.504], [10.523, 14.45, 5.615], [2.86, 10.045, 14.068], [13.938, 5.02, 5.468], [4.853, 0.394, 7.204], [10.453, 8.536, 4.144], [7.949, 14.153, 13.251], [13.609, 6.986, 13.582], [6.149, 9.04, 2.683], [5.144, 1.259, 2.024], [6.452, 5.134, 0.286], [11.855, 10.635, 5.244], [7.22, 10.083, 0.508], [9.713, 7.514, 1.851], [10.962, 11.248, 0.322], [5.395, 8.631, 5.108], [0.812, 8.719, 5.34], [14.054, 9.613, 11.345], [12.4, 14.32, 12.138], [10.719, 0.626, 0.92], [8.092, 7.044, 12.314], [5.664, 13.195, 13.641], [5.863, 8.389, 9.379], [3.794, 2.161, 14.243], [2.296, 9.821, 3.688], [2.799, 5.892, 14.027], [13.776, 6.045, 9.318], [7.754, 2.626, 8.378], [7.943, 10.759, 6.482], [2.186, 7.226, 6.751], [6.617, 12.867, 7.127], [12.476, 3.902, 12.539], [1.526, 2.0, 5.797], [10.034, 6.522, 8.598], [11.281, 6.069, 13.194], [1.503, 12.988, 5.882], [0.16, 12.979, 9.749], [2.598, 12.32, 0.742], [8.13, 4.927, 9.212], [0.297, 3.341, 13.456], [10.768, 2.179, 4.384], [13.922, 14.43, 3.285], [5.526, 4.506, 11.531], [6.9, 8.587, 7.061], [6.954, 1.62, 3.943], [8.07, 13.908, 8.905], [1.401, 13.77, 13.546]], "Te": [[1.992, 3.137, 8.095], [1.046, 3.709, 3.941], [10.359, 11.217, 7.399], [13.976, 0.37, 5.982], [6.956, 1.812, 0.079], [12.504, 2.114, 2.377], [3.745, 14.381, 12.324], [8.913, 12.294, 10.776], [5.561, 10.597, 13.061], [8.086, 13.932, 4.643], [7.165, 6.586, 2.533], [3.026, 8.178, 8.963], [6.102, 2.721, 6.252], [10.8, 1.802, 12.824], [14.424, 9.457, 14.054], [13.688, 7.222, 4.02], [9.915, 1.176, 8.271], [8.404, 4.438, 11.861], [3.374, 0.445, 4.785], [0.97, 11.821, 2.727], [8.51, 10.416, 3.899], [12.419, 7.967, 8.29], [0.077, 0.742, 11.166], [11.018, 5.362, 1.208], [8.598, 12.43, 0.876], [4.004, 10.864, 5.393], [5.456, 6.966, 12.806], [14.239, 10.699, 6.698], [1.724, 11.245, 11.146], [12.041, 9.501, 1.973], [4.091, 4.506, 1.423], [12.452, 3.863, 9.931], [6.364, 1.1, 10.025], [5.534, 5.484, 9.007], [11.699, 12.887, 3.595], [8.79, 3.19, 3.015], [3.399, 8.447, 1.693], [8.735, 8.368, 10.123], [8.629, 6.789, 6.303], [2.637, 3.788, 12.13], [5.05, 12.999, 1.73], [11.702, 12.686, 10.219], [11.619, 4.02, 6.092], [0.642, 7.039, 11.39], [3.943, 6.443, 5.034], [10.618, 9.867, 12.692], [2.263, 13.9, 8.378], [0.369, 5.356, 0.713], [5.531, 11.408, 9.303], [1.183, 1.458, 0.647], [12.698, 13.29, 0.078]]}}, "structure_relaxed_by_dft": {"cubic_cell_side_angstrom": 14.504, "positions_angstrom": {"Ge": [[9.102, 8.248, 14.072], [2.935, 11.072, 8.267], [0.832, 5.408, 7.428], [10.406, 14.308, 5.672], [3.074, 10.096, 13.814], [13.98, 4.927, 5.435], [4.775, 14.469, 6.82], [10.261, 8.497, 4.155], [8.395, 13.962, 13.202], [13.569, 7.032, 13.482], [6.067, 8.691, 2.36], [5.134, 1.392, 1.996], [6.238, 4.534, 0.031], [11.558, 10.584, 5.178], [7.372, 9.883, 0.416], [9.677, 7.277, 1.861], [11.163, 11.088, 0.291], [5.446, 8.546, 4.863], [0.717, 8.674, 5.065], [14.061, 9.621, 11.182], [12.458, 14.394, 12.095], [10.814, 0.266, 1.311], [7.967, 7.19, 12.117], [5.968, 13.268, 13.67], [5.668, 8.07, 9.321], [3.587, 2.111, 14.305], [2.246, 9.833, 3.483], [2.764, 5.921, 13.949], [13.803, 6.095, 9.249], [7.619, 2.748, 8.349], [7.89, 10.689, 6.503], [2.14, 7.279, 6.527], [6.64, 12.748, 7.354], [12.369, 3.901, 12.391], [1.494, 1.876, 5.957], [10.131, 6.544, 8.611], [11.203, 6.04, 13.242], [1.22, 13.148, 7.286], [0.085, 13.059, 9.626], [2.798, 12.301, 0.593], [7.828, 5.171, 8.969], [0.186, 3.373, 13.468], [10.72, 2.115, 4.569], [13.975, 0.016, 3.757], [5.581, 4.616, 11.846], [6.758, 8.514, 6.973], [6.793, 1.73, 4.024], [7.941, 14.005, 9.145], [1.623, 13.664, 13.298]], "Te": [[2.099, 3.226, 8.114], [1.072, 3.477, 3.967], [10.261, 11.017, 7.545], [13.737, 0.615, 6.464], [7.242, 2.04, 0.471], [12.476, 2.076, 2.539], [4.024, 14.376, 12.309], [8.743, 12.356, 11.027], [5.766, 10.675, 12.976], [7.988, 13.98, 4.527], [7.115, 6.235, 2.198], [2.914, 8.397, 8.743], [5.712, 2.435, 6.419], [10.762, 1.793, 12.838], [14.447, 9.504, 13.908], [13.574, 7.025, 3.915], [9.758, 1.225, 8.275], [8.379, 4.614, 11.712], [3.072, 0.056, 4.776], [1.052, 11.873, 2.463], [8.433, 10.471, 3.917], [12.421, 8.054, 8.316], [0.121, 0.848, 10.984], [11.02, 5.115, 1.21], [8.773, 12.217, 0.876], [4.056, 10.765, 5.165], [5.356, 7.244, 12.548], [14.055, 10.696, 6.218], [1.74, 11.331, 10.912], [12.094, 9.432, 2.054], [3.919, 4.442, 1.429], [12.528, 3.874, 9.785], [6.426, 1.364, 10.234], [5.143, 5.286, 9.115], [11.72, 12.995, 3.524], [8.637, 3.576, 3.982], [3.456, 8.461, 1.483], [8.826, 8.533, 9.987], [8.714, 6.927, 6.243], [2.482, 3.74, 12.163], [5.207, 13.054, 1.706], [12.004, 12.622, 10.224], [11.614, 4.093, 6.118], [0.714, 7.081, 11.318], [3.937, 6.367, 4.908], [10.633, 9.817, 12.583], [3.046, 0.079, 8.763], [0.364, 5.434, 0.715], [5.378, 11.414, 9.311], [1.009, 1.326, 0.52], [12.79, 13.255, 0.064]]}}, "run_times": ["melt and quench on a learned NEP in LAMMPS, and an anneal on PET-MAD-S 1.6, 6 runs (100 atoms): 895 to 1,823 s each on 4 vCPUs (AMD EPYC).", "r²SCAN+rVV10 relaxation in VASP, 5 runs (100 atoms): 539 to 1,268 s each on 16 vCPUs (AMD EPYC, Intel Xeon).", "r²SCAN response to a field in VASP, 2 runs (100 atoms): 1,639 to 1,883 s each on 16 vCPUs (Intel Xeon).", "r²SCAN+rVV10 force constants in VASP, 2 runs (100 atoms): 369 to 578 s each on 16 vCPUs (AMD EPYC, Intel Xeon).", "r²SCAN+rVV10 elastic constants in VASP, 5 runs (100 atoms): 666 to 1,557 s each on 16 vCPUs (AMD EPYC, Intel Xeon).", "HSE06 levels in VASP, 4 runs (100 atoms): 142 to 271 s each on 16 vCPUs (AMD EPYC, Intel Xeon).", "r²SCAN optical spectrum in VASP, 4 runs (100 atoms): 361 to 577 s each on 16 vCPUs (AMD EPYC, Intel Xeon).", "r²SCAN response to a field in VASP, with no result, 2 runs: 49 to 136 s each on 16 vCPUs (AMD EPYC, Intel Xeon)."]}